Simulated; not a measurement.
{"formula": "Sc4CBr4Cl", "space_group": "C2/m", "property": "relaxed structure and formation energy", "method": {"name": "r²SCAN+rVV10", "program": "dft"}, "notes": ["A learned potential took the relaxation's first steps, and DFT finished it. No distortion of lower symmetry was looked for, except any that an order of spins or orbitals brings, so the crystal may be unstable against one.", "The hull is built from a list of measured and predicted phases of these elements, in the same method. Most of those were relaxed by a learned potential and then loosely by DFT, which in a few left the potential's cell as it was.", "In our tests the cohesive energies of 22 transition metals missed by 0.4 eV per atom on average, and a compound carries its elements' errors in proportion.", "The states at the Fermi level are averaged over about 0.1 eV.", "A label such as Sc1 counts that element's sites, in the structure's order.", "Our list of phases has no other structure of this formula, so none was compared."], "values": {"formation_energy_eV_per_atom": -1.696, "energy_above_hull_meV_per_atom": 9, "cohesive_energy_eV_per_atom": 4.88, "band_gap_eV": 0.0, "states_at_fermi_level_per_eV_per_atom": 0.41, "unenhanced_sommerfeld_coefficient_mJ_per_K2_per_mol_of_atoms": 0.97, "density_g_per_cm3": 4.22, "volume_Å3_per_atom": 21.5, "magnetic_order": "none", "dimensions_of_bonding": 3, "is_polar": false, "nearest_neighbours_Å": {"Sc–C": 2.2, "Sc–Br": 2.66, "Sc–Cl": 2.81}, "neighbours": {"Sc1": "1 C at 2.20 Å, 5 Br (2 at 2.66, 2 at 2.70 and 1 at 3.23 Å) and 4 Sc (2 at 3.20 and 2 at 3.21 Å) [ScCBr₅ octahedron, uneven bonds, angles 79 to 102°]", "Sc2": "2 C at 2.33 Å (99° apart), 2 Br at 2.73 and 2.79 Å, 2 Cl at 2.81 Å and 5 Sc (1 at 3.01, 2 at 3.20 and 2 at 3.21 Å) [ScC₂Br₂Cl₂ octahedron, angles 78 to 99°]", "C": "6 Sc (2 at 2.20 and 4 at 2.33 Å)", "Br1": "4 Sc (2 at 2.70, 1 at 2.79 and 1 at 3.23 Å)", "Br2": "3 Sc (2 at 2.66 and 1 at 2.73 Å)", "Cl": "4 Sc at 2.81 Å"}, "lowest_mixture_of_other_formulas": [{"formula": "Sc4CBr5", "space_group": "C2/m", "share_of_atoms": 0.75, "formation_energy_eV_per_atom": -1.624, "structure_is_from": "OQMD"}, {"formula": "Sc4CBrCl4", "space_group": "C2/m", "share_of_atoms": 0.25, "formation_energy_eV_per_atom": -1.949, "structure_is_from": "OQMD"}], "energy_above_that_mixture_meV_per_atom": 9}, "structure": {"cell": {"a": 16.801, "b": 3.558, "c": 7.374, "beta": 102.67}, "sites": [["Sc", "4i", 0.1341, 0, 0.0701], ["Sc", "4i", 0.4996, 0, 0.204], ["C", "2a", 0, 0, 0], ["Br", "4i", 0.3314, 0, 0.1766], ["Br", "4i", 0.3362, 0, 0.6543], ["Cl", "2c", 0, 0, 0.5]], "relaxed_in": "r²SCAN+rVV10", "before_relaxation": {"source": "a calculated one from the Open Quantum Materials Database", "space_group": "C2/m", "cell": {"a": 17.76, "b": 3.574, "c": 7.465, "beta": 102.12}, "sites": [["Sc", "4i", 0.1268, 0, 0.0646], ["Sc", "4i", 0.4999, 0, 0.2022], ["C", "2a", 0, 0, 0], ["Br", "4i", 0.3388, 0, 0.1764], ["Br", "4i", 0.3418, 0, 0.6627], ["Cl", "2c", 0, 0, 0.5]]}}, "notes_on_the_results": {"notes": ["Through its 1 C and 5 Br, Sc1 shares edges with 8 Sc, and corners with 2 Sc (Sc–C/Br–Sc 170 to 180°). Through its 2 C, 2 Br and 2 Cl, Sc2 shares edges with 8 Sc, and corners with 5 Sc (Sc–C/Cl/Br–Sc 170 to 180°).", "The crystal's strongest bonds, judged by their lengths, formed layers before its relaxation, and now form a three-dimensional network. A bond that joins them, Sc–Br, has shortened from 3.68 to 3.23 Å.", "The formation energy is relative to hcp Sc (ferromagnetic in r²SCAN+rVV10, unlike the real metal; the moments lower that metal by about 40 meV per Sc atom), graphite, solid Br₂ and Cl₂ molecules.", "No lower state came from starting with parallel or opposed spins. The first, coarse run had moments, which died in the relaxation."], "on_the_method": {"known_error": "On compounds with a large volume per atom in our tests, it missed measured formation enthalpies by 0.06 eV per atom and volumes by 1.7% on average. Its competing phases and elements may have used any of our builds. Put on one zero, their energies agreed within 0.13 meV per atom in nine of ten, but about one magnetic run in fifty ended in another state."}}, "run_times": {"relaxation_and_ground_state": ["The learned potential PET-MAD, first guess at the structure, which DFT may not use (10 atoms): 12 s on 4 vCPUs (AMD EPYC).", "r²SCAN+rVV10 single point, 3 runs (10 atoms): from 5 s (96 k-points, light settings) to 7 s (60 k-points, spin-polarised) on 4 vCPUs (AMD EPYC), summing to 17 s.", "r²SCAN+rVV10 single point, 9 runs: from 3 s (10 atoms, 96 k-points, spin-polarised, light settings) to 11 s (10 atoms, 450 k-points) on 16 vCPUs, summing to 67 s.", "r²SCAN+rVV10 relaxation, 2 runs (10 atoms, 192 k-points, spin-polarised, 6 steps): 15 to 25 s each on 16 vCPUs.", "r²SCAN+rVV10 single point with band energies (10 atoms, 240 k-points, bands at 282 k-points): 7 s on 16 vCPUs (AMD EPYC).", "Together these used 32 vCPU-minutes."]}}